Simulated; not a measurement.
{"formula": "BaHf(PO4)2", "space_group": "P-3m1", "property": "Seebeck coefficient against doping and temperature", "of": {"carriers": "electrons"}, "method": {"name": "Boltzmann equation at a constant relaxation time, on r²SCAN's bands with spin–orbit coupling", "program": "The DFT code and BoltzTraP2 26.3.1", "known_error": "In our only tests with gaps over 1 eV in r²SCAN, on three oxides and TiCoSb, whose gaps reach 2.2 eV, it fell short of all 14 measured coefficients, typically by a third."}, "notes": ["BoltzTraP2 interpolated the bands from 69 k-points that symmetry leaves distinct, and misses further points near the edges by about 2 meV.", "Each mass is that of one parabolic band with as many electrons and the same conductivity or Seebeck coefficient.", "The values without an axis are for grains of all orientations side by side.", "While one sign of carrier conducts, the coefficient depends on how the relaxation time changes with energy, and not on its length. The second set of values has scattering in proportion to the density of states, which in doped crystals missed measurements by more, nearly always falling short, and sometimes had the wrong sign.", "The highest power factor is sought among the dopings of 10¹⁷ to 10²¹ per cm³ that give the coefficient the carriers' own sign, and leave the Fermi level within 0.5 eV of the gap.", "Doping only moves the Fermi level in the static crystal's bands, which is crude at 10²¹ per cm³. Phonon drag and polarons are left out, and whether the crystal can be so doped or so heated isn't calculated.", "The remaining notes are on the crystal's structure and ground state.", "The gap in r²SCAN is typically 20 to 30% too narrow, by our tests."], "structure": {"cell": {"a": 5.263, "c": 7.517}, "sites": [["Ba", "1a", 0, 0, 0], ["Hf", "1b", 0, 0, 0.5], ["P", "2d", "1/3", "2/3", 0.256], ["O", "2d", "1/3", "2/3", 0.0559], ["O", "6i", 0.1752, 0.8248, 0.3292]], "relaxed_in": "r²SCAN", "starting_structure": "a calculated one from the Materials Cloud three-dimensional crystals database, as copied in the data set Massive Atomic Diversity"}, "values": {"net_doping_per_cm3": [1e+18, 1e+19, 1e+20, 1e+21], "seebeck_coefficient_microvolt_per_K": {"300 K": [-469, -275, -110, -23], "600 K": [-565, -368, -183, -46], "900 K": [-620, -422, -230, -73]}, "seebeck_coefficient_with_scattering_by_density_of_states_microvolt_per_K": {"300 K": [-412, -221, -69, -10], "600 K": [-504, -308, -128, -14], "900 K": [-558, -360, -171, -23]}, "seebeck_coefficient_by_axis_microvolt_per_K": {"a": {"300 K": [-471, -277, -113, -26], "600 K": [-570, -373, -189, -50], "900 K": [-626, -429, -237, -78]}, "c": {"300 K": [-463, -268, -99, 16], "600 K": [-541, -343, -152, 13], "900 K": [-579, -381, -185, -7]}}, "conductivity_over_relaxation_time_1e18_per_ohm_m_s": {"300 K": [0.034, 0.34, 3.2, 21], "600 K": [0.031, 0.31, 2.9, 20], "900 K": [0.027, 0.27, 2.6, 18]}, "conductivity_over_relaxation_time_by_axis_1e18_per_ohm_m_s": {"a": {"300 K": [0.041, 0.41, 3.9, 30], "600 K": [0.038, 0.38, 3.7, 28], "900 K": [0.035, 0.35, 3.4, 26]}, "c": {"300 K": [0.019, 0.19, 1.7, 4.1], "600 K": [0.016, 0.16, 1.4, 4.0], "900 K": [0.012, 0.12, 1.1, 3.8]}}, "fermi_level_above_the_conduction_band_bottom_eV": {"300 K": [-0.08, -0.01, 0.08, 0.34], "600 K": [-0.21, -0.09, 0.05, 0.33], "900 K": [-0.37, -0.19, 0.01, 0.31]}, "conductivity_mass_in_electron_masses": {"300 K": [0.83, 0.84, 0.89, 1.3], "600 K": [0.91, 0.92, 0.96, 1.4], "900 K": [1.0, 1.0, 1.1, 1.5]}, "seebeck_mass_in_electron_masses": {"300 K": [0.83, 0.83, 0.87, 0.77], "600 K": [0.87, 0.87, 0.89, 0.78], "900 K": [0.89, 0.89, 0.89, 0.84]}, "highest_power_factor_over_relaxation_time_1e10_W_per_m_K2_s": {"300 K": 3.9, "600 K": 10, "900 K": 16}, "doping_at_that_power_factor_per_cm3": {"300 K": 7e+19, "600 K": 2e+20, "900 K": 3e+20}, "seebeck_coefficient_at_that_power_factor_microvolt_per_K": {"300 K": -128, "600 K": -145, "900 K": -160}, "gap_of_these_bands_eV": 5.09}, "ground_state": {"method": "r²SCAN", "program": "dft", "energy_above_hull_meV_per_atom": 8, "magnetic_order": "none"}, "notes_on_the_results": {"notes": ["The bands have a gap of 5.09 eV, against a gap of 5.11 eV without spin–orbit coupling.", "Within 0.3 eV of their bottom, the conduction bands have minima at Γ (one valley).", "The remaining notes are on the crystal's structure and ground state.", "The crystal lies 8 meV per atom above another structure of this formula, one from the Materials Project in space group C2/m."]}, "run_times": {"this_property": ["r²SCAN+SOC single point with band energies, 2 runs (12 atoms, 75 k-points): 10 s (bands at 31 k-points) and 18 s (bands at 74 k-points) on 16 vCPUs (AMD EPYC).", "BoltzTraP2, band interpolation and Boltzmann transport (12 atoms, 9 bands, 69 irreducible k-points): 5 s on 4 vCPUs (AMD EPYC).", "BoltzTraP2, band interpolation and search for valleys (12 atoms, 9 bands, 69 irreducible k-points): 3 s on 4 vCPUs (AMD EPYC).", "Together these used 8.0 vCPU-minutes."]}}